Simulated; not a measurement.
{"formula": "LaPd2Ge2", "space_group": "I4/mmm", "property": "surface energy and work function", "of": {"face": "(1 0 1)", "terminations": ["La, with Pd at 1.01 Å beneath it as cut", "Pd, with Ge at 0.51 Å beneath it as cut"]}, "method": {"name": "r²SCAN on a slab", "program": "dft", "known_error": "In our r²SCAN tests, work functions were 0.2 eV too low on average and up to 0.7 (37 faces of 16 crystals), and five elements' mean surface energies within 21% of measurement; compounds' are untested."}, "notes": ["The surface stress is rough: in our test on one face of a metal, it went from 0.8 to 1.9 N/m with the mesh and the thickness.", "The cut breaks 16.5 La–Ge (3.35 Å), 16.5 La–Pd (3.35 Å), 8.3 Pd–Ge (2.54 Å) and 8.3 Pd–Pd (3.10 Å) bonds per nm², for the two new faces together.", "The slab's two sides differ, so its energy and stress are their means, and any pair of numbers is in the order of the terminations.", "The slab is bare and stoichiometric. A learned potential (PET-OMat) chose its cut and starting positions, from which r²SCAN relaxed it, with its middle held. A reconstruction may have been missed, and no other thickness was tried."], "caution": "The crystal's structure or ground state is in some doubt; see the notes after the results.", "values": {"mean_surface_energy_J_per_m2": 1.28, "work_function_eV": [2.17, 4.8], "mean_tensile_surface_stress_averaged_over_directions_N_per_m": 0.8, "outer_atoms_move_out_from_slab_middle_A": [{"La": -0.3}, {"Pd": -0.38}]}, "structure": {"cell": {"a": 4.387, "c": 10.113}, "sites": [["La", "2a", 0, 0, 0], ["Pd", "4d", 0, 0.5, 0.25], ["Ge", "4e", 0, 0, 0.3758]], "relaxed_in": "r²SCAN", "starting_structure": "a calculated one from the Materials Project", "slab": {"atoms": 20, "thickness_A": 16.1, "surface_cell": {"a": 4.39, "b": 5.93, "gamma": 111.7}}}, "ground_state": {"method": "r²SCAN", "program": "dft", "energy_above_hull_meV_per_atom": 0, "magnetic_order": "none"}, "notes_on_the_results": {"notes": ["Another cut of this face gives 1.26 J/m².", "The remaining notes are on the crystal's structure and ground state.", "Learned potentials relaxed some other structures of this formula and put them higher, and DFT didn't calculate them, so one may still be lower."]}, "run_times": {"this_property": ["The learned potential PET-OMat, first guess at the structure, which DFT may not use (5 atoms): 9 s on 4 vCPUs (AMD EPYC).", "The learned potential PET-OMat, screening and relaxations of candidate slabs, 3 runs (at most 112 atoms): from 27 s (1 face) to 2.5 min (13 faces) on 16 vCPUs, summing to 3.5 min.", "r²SCAN relaxation in a fixed cell, 5 runs (cell with vacuum): from 21 s (15 atoms, 81 k-points, 5 steps) to 88 s (40 atoms, 36 k-points, 5 steps) on 16 vCPUs (AMD EPYC), summing to 5.0 min.", "r²SCAN single point, 6 runs: from 21 s (10 atoms, 1,183 k-points) to 69 s (30 atoms, 91 k-points, cell with vacuum) on 16 vCPUs (AMD EPYC), summing to 4.6 min.", "r²SCAN single point, 4 runs: from 19 s (5 atoms, 13×13×13 k-mesh) to 70 s (5 atoms, 2,275 k-points) on 4 vCPUs (AMD EPYC), summing to 3.3 min.", "Together these used 3.7 vCPU-hours.", "These runs were for 5 cuts of its faces together."]}}